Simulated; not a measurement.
{"formula": "ErNiC2", "space_group": "Amm2", "property": "vacancy", "of": {"defect": "C vacancy", "charge": 0}, "method": {"name": "r²SCAN supercell, relaxed in a fixed cell", "program": "our DFT code", "known_error": "In 25 pure metals the vacancy's energy was 0.3 eV from the measured one on average and up to 1.1 eV off; no alloy or metallic compound was checked, and of magnetic compounds only two oxides, whose O vacancies were 0.3 and 0.9 eV too high."}, "notes": ["It is in a supercell of 72 atoms that repeats every 9.8 Å.", "The 4f electrons of Er are held in the core, so their moments are left out, and their number can't change beside a vacancy.", "In the compound the chemical potential of C is at most its element's, and wherever it is lower, the vacancy costs less by as much.", "The remaining notes are on the crystal's structure and ground state.", "Er is calculated as trivalent, with its 4f electrons held in the core, so their moment and levels are left out. Its PAW file is pslibrary's, regenerated with an added f projector that was set by agreement with VASP."], "structure": {"cell": {"a": 3.528, "b": 4.468, "c": 5.947}, "sites": [["Er", "2a", 0, 0, 0], ["Ni", "2b", 0.5, 0, 0.3907], ["C", "4e", 0.5, 0.1532, 0.7002]], "relaxed_in": "r²SCAN", "starting_structure": "a calculated one from the Materials Project"}, "values": {"formation_energy_with_its_atom_put_in_its_element_eV": 1.82, "the_same_with_no_atom_moved_eV": 2.18, "element_as": "graphite (space group P6_3/mmc)", "change_of_net_moment_without_4f_moments_muB": 0.0}, "ground_state": {"method": "r²SCAN", "program": "our DFT code", "energy_above_hull_meV_per_atom": 0, "magnetic_order_without_4f_moments": "none"}, "notes_on_the_results": {"notes": ["Relaxing moves the nearest atom, C, by 0.64 Å inwards. The distances that shorten by 0.4 Å or more, to under 3.6 Å, are 2 C–Er from 3.61 to 3.03 Å and 1 C–Ni from 3.13 to 2.46 Å.", "A learned potential (PET-OMat) gave DFT its first guess, and found no other low minimum by pushing the atoms around this vacancy. From the undistorted crystal, DFT reached the same energy."]}, "run_times": {"this_property": ["The learned potential PET-OMat, relaxations of a supercell with a vacancy (71 atoms, 1 defect position): 48 s on 16 vCPUs (AMD EPYC).", "Our DFT code, r²SCAN relaxation in a fixed cell, 3 runs (3×3×3 k-mesh): from 75 s (72 atoms, 5 steps) to 2.0 min (71 atoms, 7 steps) on 16 vCPUs (AMD EPYC), summing to 5.3 min.", "Our DFT code, r²SCAN single point, 7 runs: from 29 s (4 atoms, 3,240 k-points) to 8.3 min (71 atoms, 180 k-points) on 16 vCPUs (AMD EPYC), summing to 17 min.", "Our DFT code, r²SCAN single point (4 atoms, 486 k-points): 13 s on 4 vCPUs (AMD EPYC).", "Together these used 6.2 vCPU-hours.", "Its runs, timed or not, include those on the perfect crystal, but not any shared ones behind its element's energy."]}}